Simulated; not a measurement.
{"property": "core-level binding energies and their shifts (XPS)", "surface": "bare Mo(110)", "species": "SnCl4 (tin tetrachloride), after a reaction on the surface. It is split into Sn (bonded to the surface's Mo) and 4 × Cl (bonded to the surface's Mo). Within the adsorbate 4 Sn–Cl bonds opened.", "structure_from": "r²SCAN+rVV10 in our DFT code relaxed it, after a search with a learned potential. That search was for the whole adsorbate and met this product on the way, so other products may lie lower, and the barrier to it wasn't calculated. In that functional it lies at -8.79 eV from the clean slab and the free adsorbate.", "series": ["Core levels of the products of the adsorption of the compounds MCl4 on bare Mo(110), changing the central atom M", "Core levels of the products of the adsorption of SnCl4 on the close-packed faces of bare metals, changing the metal", "Core levels of the products of the adsorption of SnCl4 on the metals, nitrides and oxides that meet in selective deposition, changing the surface"], "slab": "The slab was cut from the bulk crystal, with 4 atomic layers. The lowest 2 are held at the bulk's places. Here its cell has 64 Mo, Sn and 4 Cl in all, on 1.12 nm², which makes 0.89 of the added species per nm².", "definition": "A binding energy is the energy that takes one electron out of that atom's core shell, with the other electrons relaxed and the nuclei held, as in the main line of an X-ray photoelectron spectrum (XPS). It counts from the Fermi level. For a shift from a gas, the clean face's work function is added. A shift is this line less the other, so that a positive one is a higher binding energy. Its initial-state part is the change in the depth of the shell's Kohn–Sham level without a hole, and its final-state part is the rest, which is negative where the hole is better screened. Satellites, multiplets and vibrations are left out.", "method": "Plane-wave PAW DFT in VASP 6.6.1, in r²SCAN, RPBE and PBEsol, all on that one structure, with a cutoff of 450 eV, real-space projectors, Gaussian smearing of 0.15 eV, a Γ-centred 3×3 mesh, and the Coulomb kernel cut off across the vacuum. The PAW files are Mo_sv, Sn_d and Cl_GW. Each energy is the difference of two self-consistent total energies, with and without the hole (ΔSCF). The hole is spherical and has no spin, and the rest of the core is frozen. The runs have no spin. The electron goes to the Fermi level. Our own classical correction, for a charge and its mirror image with the calculated dipole, takes out the repulsion of the hole's periodic images. Charges are Bader's, from critic2, and count the hole's own. They're only a rough guide to a shift, since a hole makes its atom's basin swell, and the border between two atoms of one element moves easily. So a species' gain of Bader electrons overstates what the hole draws from the slab, most of all where its atom is bonded to the surface. A bond here is a distance within about 0.4 Å of the sum of two covalent radii.", "scale": "The calculation gives only differences, so each functional is made to match one measured line of each element, which no shift depends on: Sn 3d5/2 at 484.9 eV from the Fermi level in white tin (as given by the X-Ray Data Booklet); Cl 2p3/2 at 207.39 eV in HCl gas (as given by Beach, 1985); Mo 3d5/2 at 227.9 eV from the Fermi level in molybdenum (as given by the X-Ray Data Booklet).", "known_errors": "Our lab check was on faces of metals, clean and with atoms or small molecules. r²SCAN missed 19 measured shifts of the substrate's own top atoms by 0.07 eV on average, or 20% of their mean size (RPBE by 0.06 eV and PBEsol by 0.06 eV), and by 0.1 at most, and had the right sign in 15 of the 15 of 0.2 eV or more. It missed 34 binding energies by 0.20 eV on average, or 0.05% (RPBE by 0.26 eV and PBEsol by 0.27 eV), and by 0.7 at most. In a change of those from one species or surface to another it missed by 0.29 eV, or 23% of the changes' mean size. That met our own marks. It had no case like this one, with such a species on this sort of substrate, so these values' errors may be larger. The scale of Sn is set in a metallic crystal, and carries over to other materials less well. On such scales r²SCAN's binding energies of gases were off from measurements by -0.1 to +0.1 eV for Sn, -1.2 to -0.3 eV for Ti, -1.1 to -0.3 eV for Cr, +0.3 to +0.4 eV for Fe and +0.2 to +0.9 eV for Co (at most 0.3%), and no other element was tested. A distance between such a line and another element's has that error too, and shifts between like compounds should be surer. On the molecules by which we chose the PAW files, r²SCAN's shifts differed on average from those of all-electron PySCF, whose whole core relaxes, by 0.03 eV for Sn (1%; 5 molecules; 0.17 eV in the final-state part alone), 0.09 eV for Cl (3%; 7 molecules; 0.03 eV in the final-state part alone) and 0.17 eV for Mo (3%; 4 molecules; 0.04 eV in the final-state part alone). In tests on Al, Cu or Ru, a line moved by 0.02 eV on average and 0.07 at most with the holes twice as far apart, at the same coverage (6 holes, in PBEsol); by 0.01 eV on average and 0.02 at most with a finer k-mesh (6 holes, in PBEsol); by 0.04 eV on average and 0.14 at most with a cutoff of 600 eV and exact projectors (6 holes, in r²SCAN). At the top of a tall species the holes' distance moved one by 0.11 eV. No thicker slab of a metal was tested. No shift of a surface species from a free molecule was checked against measurements, and such a one also has the error of the face's vacuum level. The lines are for this coverage, and include the field of the species in the other cells. In three PBEsol tests outside metals, a quarter of the coverage moved a line by 0.14 to 0.37 eV, or 14 to 27% of the species' change to the vacuum level. A line also depends on its structure: bonds 0.02 Å shorter moved one molecule's Hf 4f by 0.22 eV.", "substrate": {"about": "Its own lines are of a hole in a supercell of 64 atoms of the bulk crystal, at the slab's calculated lattice. The scales' crystals have lattices of their own, so even a pure metal's line can differ a little from the one that sets its scale.", "binding_energy_eV": {"Mo 3d5/2": {"r²SCAN": 227.9, "RPBE": 227.9, "PBEsol": 227.9}}, "clean_face's_work_function_eV": {"r²SCAN": 4.63, "RPBE": 4.45, "PBEsol": 4.74}, "work_function_with_the_species_in_r²SCAN_eV": 4.54}, "lines": [{"line": "Sn 3d5/2", "atom": "Sn1", "which_is": "Sn, bonded to 4 Mo of the surface", "atoms_like_it_with_itself": 1, "bond_lengths_ang": {"surface Mo": [2.72, 2.82, 2.99, 3.09]}, "height_over_the_clean_face's_outermost_heavy_atom_ang": 2.3, "binding_energy_eV": {"r²SCAN": 484.1, "RPBE": 484.16, "PBEsol": 484.19}, "shifts": [{"from": "free SnCl4's Sn bonded to 4 Cl", "eV": {"r²SCAN": -6.26, "RPBE": -6.06, "PBEsol": -5.79}, "initial-state_part_in_r²SCAN_eV": -2.81, "final-state_part_in_r²SCAN_eV": -3.45}], "in_r²SCAN": {"bader_charge_without_and_with_the_hole_e": [0.0, -0.27], "species'_gain_of_bader_electrons_with_the_hole": 1.25, "correction_for_the_hole's_images_already_included_eV": 0.0}}, {"line": "Cl 2p3/2", "atom": "Cl2", "which_is": "Cl, bonded to 3 Mo of the surface", "atoms_like_it_with_itself": 4, "bond_lengths_ang": {"surface Mo": [2.48, 2.52, 2.62]}, "height_over_the_clean_face's_outermost_heavy_atom_ang": 1.9, "binding_energy_eV": {"r²SCAN": 199.33, "RPBE": 199.39, "PBEsol": 199.43}, "shifts": [{"from": "free SnCl4's Cl bonded to Sn", "eV": {"r²SCAN": -2.31, "RPBE": -2.33, "PBEsol": -2.09}, "initial-state_part_in_r²SCAN_eV": 0.55, "final-state_part_in_r²SCAN_eV": -2.86}], "in_r²SCAN": {"bader_charge_without_and_with_the_hole_e": [-0.64, -0.12], "species'_gain_of_bader_electrons_with_the_hole": 0.6, "range_of_the_like_atoms'_initial-state_shifts_from_this_one_eV": [-0.11, 0.11], "correction_for_the_hole's_images_already_included_eV": 0.0}}, {"line": "Mo 3d5/2", "atom": "Mo3", "which_is": "surface Mo bonded to 10 Mo, and to Cl and Sn of the species", "atoms_like_it_with_itself": 3, "bond_lengths_ang": {"Mo": "2.66 to 3.23", "species Cl": [2.53], "species Sn": [2.99]}, "height_over_the_clean_face's_outermost_heavy_atom_ang": 0.1, "binding_energy_eV": {"r²SCAN": 227.82, "RPBE": 227.8, "PBEsol": 227.81}, "shifts": [{"from": "the substrate's own line", "eV": {"r²SCAN": -0.07, "RPBE": -0.09, "PBEsol": -0.08}, "initial-state_part_in_r²SCAN_eV": 0.03, "final-state_part_in_r²SCAN_eV": -0.1}], "in_r²SCAN": {"bader_charge_without_and_with_the_hole_e": [0.18, -0.27], "range_of_the_like_atoms'_initial-state_shifts_from_this_one_eV": [-0.05, 0.03], "correction_for_the_hole's_images_already_included_eV": 0.0}}, {"line": "Mo 3d5/2", "atom": "Mo4", "which_is": "surface Mo bonded to 10 Mo, and to Cl of the species", "atoms_like_it_with_itself": 9, "bond_lengths_ang": {"Mo": "2.63 to 3.18", "species Cl": [2.59]}, "height_over_the_clean_face's_outermost_heavy_atom_ang": 0.0, "binding_energy_eV": {"r²SCAN": 227.72, "RPBE": 227.71, "PBEsol": 227.72}, "shifts": [{"from": "the substrate's own line", "eV": {"r²SCAN": -0.17, "RPBE": -0.18, "PBEsol": -0.17}, "initial-state_part_in_r²SCAN_eV": -0.03, "final-state_part_in_r²SCAN_eV": -0.14}], "in_r²SCAN": {"bader_charge_without_and_with_the_hole_e": [0.15, -0.28], "range_of_the_like_atoms'_initial-state_shifts_from_this_one_eV": [-0.02, 0.04], "correction_for_the_hole's_images_already_included_eV": 0.0}}, {"line": "Mo 3d5/2", "atom": "Mo5", "which_is": "surface Mo bonded to 10 Mo, and to Sn of the species", "atoms_like_it_with_itself": 1, "bond_lengths_ang": {"Mo": "2.61 to 3.24", "species Sn": [2.72]}, "height_over_the_clean_face's_outermost_heavy_atom_ang": 0.0, "binding_energy_eV": {"r²SCAN": 227.63, "RPBE": 227.62, "PBEsol": 227.62}, "shifts": [{"from": "the substrate's own line", "eV": {"r²SCAN": -0.27, "RPBE": -0.28, "PBEsol": -0.27}, "initial-state_part_in_r²SCAN_eV": -0.23, "final-state_part_in_r²SCAN_eV": -0.04}], "in_r²SCAN": {"bader_charge_without_and_with_the_hole_e": [-0.05, -0.51], "correction_for_the_hole's_images_already_included_eV": 0.0}}], "agreement_of_the_functionals": {"shifts_whose_sign_they_agree_on": 4, "shifts_whose_sign_they_disagree_on": 0, "other_shifts_within_0.1_eV_of_zero_in_one_or_more": 1, "their_mean_span": "0.15 eV, or 8% of the shifts' mean size"}, "clean_face's_top_atoms'_binding_energies_in_r²SCAN_eV": ["Mo bonded to 10 Mo, 0.0 Å deep: 227.71", "Mo bonded to 14 Mo, 2.1 Å deep: 228.03"], "structure": {"about": "In Å, with z along the outward normal. The atoms with lines are numbered, and the rest of the species and the slab's nearest atoms follow.", "cell_ang": [[10.891, 0.0, 0.0], [-3.63, 10.268, 0.0], [0.0, 0.0, 19.0]], "atoms": ["Sn1 0.00 0.00 0.00", "Cl2 1.34 3.30 -0.32", "Mo3 1.81 -1.04 -2.14", "Mo4 7.25 -1.11 -2.24", "Mo5 -0.88 -1.17 -2.29", "Cl -3.14 2.42 -0.33", "Cl 6.99 -2.82 -0.31", "Cl 3.21 -2.08 -0.30", "Mo 0.00 4.11 -2.25", "Mo 8.30 -3.72 -2.23", "Mo 2.81 3.97 -2.25", "Mo -4.48 1.42 -2.24", "Mo 2.82 -3.67 -2.25", "Mo -1.70 1.40 -2.17", "Mo -2.66 4.02 -2.25", "Mo 4.53 -1.07 -2.25", "Mo 5.55 -3.68 -2.28", "Mo -1.77 -2.40 -4.42", "Mo 0.99 1.48 -2.18", "Mo 6.41 -2.39 -4.38", "Mo 0.06 0.16 -4.40", "Mo 8.22 0.19 -4.40", "Mo 0.06 -3.70 -2.28", "Mo 2.78 0.17 -4.39", "Mo 0.98 -2.41 -4.40", "Mo 5.51 0.17 -4.45", "Mo 3.78 1.42 -2.28", "Mo 3.68 -2.40 -4.40", "Mo 9.05 -6.22 -2.25"]}, "run_times": ["the ground state of a slab in VASP, in PBEsol and then RPBE and then r²SCAN (69 atoms): 2,084 s on 16 vCPUs (AMD EPYC).", "a core hole of a slab in VASP, in PBEsol and then RPBE and then r²SCAN, 5 runs (69 atoms): 1,851 to 3,138 s each on 16 vCPUs (AMD EPYC, Intel Xeon)."]}